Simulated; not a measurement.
{"formula": "Sc2Co5P3", "space_group": "Cmc2_1", "property": "relaxed structure and formation energy", "method": {"name": "r²SCAN", "program": "dft", "known_error": "On magnetic metals in our tests, it missed measured formation enthalpies by 0.08 eV per atom and volumes by 2% on average. Its competing phases and elements may have used any of our builds. Put on one zero, their energies agreed within 0.13 meV per atom in nine of ten, but about one magnetic run in fifty ended in another state."}, "notes": ["A learned potential took the relaxation's first steps, and DFT finished it. No distortion of lower symmetry was looked for, except any that an order of spins or orbitals brings, so the crystal may be unstable against one.", "The hull is built from a list of measured and predicted phases of these elements, in the same method. Most of those were relaxed by a learned potential and then loosely by DFT, which in a few left the potential's cell as it was.", "In our tests the cohesive energies of 22 transition metals missed by 0.4 eV per atom on average, and a compound carries its elements' errors in proportion.", "The states at the Fermi level are averaged over about 0.1 eV.", "A label such as Sc1 counts that element's sites, in the structure's order.", "The formation energy is relative to hcp Sc (ferromagnetic in r²SCAN, unlike the real metal; the moments lower that metal by about 40 meV per Sc atom), ferromagnetic fcc Co (lower in r²SCAN than its usual form) and black P (measured enthalpies usually start from red P or else from white P, which lies higher).", "Our list of phases has no other structure of this formula, so none was compared.", "r²SCAN puts the magnetic metals Cr, Fe and Co too low in energy beside many of their compounds, so one that has been made can seem unstable, most of all where that element is among its competing phases. In our tests, the formation energies of CoSb, Co₂P, Zr₂Co, HfCo₂, FeGe, FeSi and Cr₃Si lay about 0.1 to 0.2 eV per atom above measured ones, but those of Pt's alloys with Cr or Fe (CrPt₃, FePt, FePt₃ and Fe₃Pt) lay about as far below.", "r²SCAN can give a metal moments that are too large, or that the real one lacks, and can choose the wrong order."], "caution": "Some of these results are doubtful; see the notes after them.", "structure": {"cell": {"a": 3.729, "b": 21.751, "c": 6.063}, "sites": [["Sc", "4a", 0, 0.0202, 0], ["Sc", "4a", 0, 0.3241, 0.0233], ["Co", "4a", 0, 0.0982, 0.3656], ["Co", "4a", 0, 0.2072, 0.2321], ["Co", "4a", 0, 0.2087, 0.8352], ["Co", "4a", 0, 0.3711, 0.5268], ["Co", "4a", 0, 0.4424, 0.16], ["P", "4a", 0, 0.1119, 0.7383], ["P", "4a", 0, 0.2681, 0.5327], ["P", "4a", 0, 0.4521, 0.7871]], "relaxed_in": "r²SCAN", "before_relaxation": {"source": "a calculated one from the Alexandria database", "space_group": "Cmc2_1", "cell": {"a": 3.709, "b": 21.924, "c": 6.128}, "sites": [["Sc", "4a", 0, 0.021, 0], ["Sc", "4a", 0, 0.3244, 0.0243], ["Co", "4a", 0, 0.098, 0.3662], ["Co", "4a", 0, 0.209, 0.2367], ["Co", "4a", 0, 0.2089, 0.8385], ["Co", "4a", 0, 0.3702, 0.5301], ["Co", "4a", 0, 0.4424, 0.1635], ["P", "4a", 0, 0.1124, 0.7412], ["P", "4a", 0, 0.2674, 0.5379], ["P", "4a", 0, 0.4529, 0.7894]]}}, "values": {"formation_energy_eV_per_atom": -0.759, "energy_above_hull_meV_per_atom": 112, "cohesive_energy_eV_per_atom": 4.94, "band_gap_eV": 0.0, "states_at_fermi_level_per_eV_per_atom": 0.44, "unenhanced_sommerfeld_coefficient_mJ_per_K2_per_mol_of_atoms": 1.03, "density_g_per_cm3": 6.45, "volume_Å3_per_atom": 12.3, "magnetic_order": "ferrimagnetic", "kind_of_order_is_decided_in_this_method": false, "net_moment_μB_per_formula_unit": 2.94, "dimensions_of_bonding": 3, "is_polar": true, "nearest_neighbours_Å": {"Co–P": 2.19, "Sc–P": 2.55, "Sc–Co": 2.66}, "neighbours": {"Sc1": "5 P (1 at 2.55, 2 at 2.62 and 2 at 2.71 Å), 8 Co at 2.70 to 3.02 Å and 2 Sc at 3.16 Å [1 more P at 3.22 Å]", "Sc2": "11 Co at 2.66 to 3.22 Å and 4 P (2 at 2.67 and 2 at 2.74 Å) [2 more P at 3.13 to 3.21 Å]", "Co1": "3 P (2 at 2.21 and 1 at 2.28 Å), 5 Co (1 at 2.51, 2 at 2.73 and 2 at 2.85 Å) and 4 Sc (2 at 2.69, 1 at 2.70 and 1 at 2.79 Å)", "Co2": "3 P (1 at 2.25 and 2 at 2.29 Å), 6 Co at 2.41 to 2.82 Å and 3 Sc (2 at 2.66 and 1 at 2.84 Å)", "Co3": "4 P (1 at 2.19, 1 at 2.24 and 2 at 2.27 Å), 5 Co (1 at 2.41, 2 at 2.69 and 2 at 2.80 Å) and 3 Sc (2 at 2.75 and 1 at 2.76 Å) [CoP₄ tetrahedron]", "Co4": "4 P (1 at 2.24, 1 at 2.37 and 2 at 2.58 Å), 7 Co at 2.71 to 2.85 Å and 4 Sc (2 at 3.02, 1 at 3.18 and 1 at 3.22 Å)", "Co5": "4 P (2 at 2.26, 1 at 2.27 and 1 at 2.42 Å), 5 Sc (3 at 2.70 and 2 at 2.90 Å) and 3 Co (1 at 2.71 and 2 at 2.73 Å) [CoP₄ tetrahedron, angles 103 to 115°]", "P1": "6 Co (4 at 2.19 to 2.28 and 2 at 2.58 Å) and 3 Sc (1 at 2.55 and 2 at 2.67 Å)", "P2": "7 Co at 2.24 to 2.29 Å and 2 Sc at 2.74 Å", "P3": "5 Co at 2.21 to 2.42 Å and 4 Sc (2 at 2.62 and 2 at 2.71 Å)"}, "lowest_mixture_of_other_formulas": [{"formula": "ScCoP", "space_group": "Pnma", "share_of_atoms": 0.45, "formation_energy_eV_per_atom": -1.15, "structure_is_from": "the Materials Project"}, {"formula": "ScCo5P3", "space_group": "Pnma", "share_of_atoms": 0.45, "formation_energy_eV_per_atom": -0.786, "structure_is_from": "the Materials Project"}, {"formula": "Co", "share_of_atoms": 0.1}], "energy_above_that_mixture_meV_per_atom": 112}, "notes_on_the_results": {"notes": ["Through its 5 P, Sc1 shares edges with 4 Sc and 8 Co, and corners with 6 Sc (Sc–P–Sc 133 to 135°) and 10 Co. Through its 4 P, Sc2 shares edges with 2 Sc and 6 Co, and corners with 2 Sc (Sc–P–Sc 135°) and 14 Co. Through its 3 to 4 P, each Co shares edges with 1 to 5 Sc and 2 to 5 Co, and corners with 3 to 7 Sc and 9 to 14 Co (Co–P–Co 77 to 154°).", "The magnetic order is undecided, since the lowest states are too close to rank with confidence."]}, "run_times": {"relaxation_and_ground_state": ["The learned potential PET-OMat, first guess at the structure, which DFT may not use (20 atoms): 14 s on 4 vCPUs (Intel Xeon).", "r²SCAN single point (20 atoms, 40 k-points, spin-polarised): 79 s on 4 vCPUs (Intel Xeon).", "r²SCAN single point, 56 runs: from 24 s (20 atoms, 288 k-points, spin-polarised, light settings) to 8.4 min (40 atoms, 144 k-points, spin-polarised, light settings) on 16 vCPUs, summing to 2.1 h.", "r²SCAN relaxation, 5 runs (spin-polarised): from 1.8 min (20 atoms, 144 k-points, 6 steps) to 5.1 min (40 atoms, 80 k-points, 6 steps) on 16 vCPUs (Intel Xeon), summing to 15 min.", "r²SCAN single point (20 atoms, 288 k-points, spin-polarised, light settings): 11 min on 16 vCPUs (Intel Xeon).", "r²SCAN single point with band energies (20 atoms, 400 k-points, bands at 186 k-points, spin-polarised): 5.6 min on 16 vCPUs (Intel Xeon).", "Together these used 43 vCPU-hours."]}}